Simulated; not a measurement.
{"fragment": "CH2CH2OH", "formula": "C2H5O", "covered_by": "(EtCp)*, 4 in the cell, or 2.3 a nm²", "abbreviations": {"EtCp": "ethylcyclopentadienyl, C7H9"}, "face": "Mo(110)", "about": "Part of a network of reactions for the thermal atomic layer deposition of Mo on itself. The slab was cut from the crystal at rev-vdW-DF2's lattice (a = 3.149 Å), and is 6.7 Å thick, with its lowest 50% of atoms held. In rev-vdW-DF2's tests of this slab with Cl, CO and an adatom, a finer k-mesh than the energies' moved an energy of adsorption by up to 0.03 eV (1.5%), a wider cell (where the site was the same) by 0.02 eV (0.8%), and more held layers by 0.02 eV (0.9%), where the percentages are of those energies' mean size. ", "method": "Plane-wave PAW DFT in our DFT code. rev-vdW-DF2 made the structures and vibrations, from starts that learned potentials proposed, and r²SCAN+rVV10, optB88-vdW and RPBE are single points on those structures. optB88-vdW is close kin to rev-vdW-DF2, so their agreement shows little. RPBE has no dispersion, so it binds large fragments too weakly, to the slab and to each other. A star marks what is adsorbed. Energies are electronic, with no zero-point energy unless they say so. PET-MAD ran with D3 dispersion. The slab is Mo100, with its lowest 50 atoms held, in a cell of 1.75 nm² by 25 Å, with a dipole correction. Its k-mesh is 2×2 shifted for structures and 3×3 for energies, which are extrapolated from a Gaussian smearing of 0.2 eV. Each energy had a search for lower electronic states. rev-vdW-DF2's also tested for a magnet, and the other methods have spin only where it found one. In a bond or a structure the slab's atoms are marked (s) and the layer's (l), and z is from the slab's highest atom under the layer alone. Atoms count as bonded within 1.22 times the sum of their covalent radii plus 0.1 Å, and hollows of different stacking aren't told apart. Wavenumbers are with the slab held still, so by the reduced mass the stretch of a bond to one of its atoms is too low, by up to about half where that atom is much the lighter. The layer is held still too, so the stretch of a heavy atom's bond to one of its light atoms can be several times too low. The layer's copies are spectators, and whatever the equation names is added to them. Every structure has that same count, which stay whole on the slab but are arranged anew, and its energy is taken against the layer alone, as its own search arranged it, which needn't be the lowest way. What is added can squeeze the spectators into the rest of a small cell, which can cost more than on a wide face at this coverage. Only a metal atom that is added, bare or in a complex, may bond to spectators, and not if one of its ligands is their like. Any other bond to one counts as another species, and so as another step. Whether such a layer would form, or last at a process's temperature, isn't tested here.", "the_layer_alone_in_rev-vdW-DF2": {"copies_by_their_bonds": {"C to 1 Mo; C to 2 Mo (×4)": 3, "C to 1 Mo (×2); C to 2 Mo; C to 3 Mo (×2)": 1}}, "known_errors": ["Against 9 binding energies of H, O and small molecules on Ru, Rh and Ir, derived from measurements, the mean absolute error was 0.33 eV (29% of the mean size) in rev-vdW-DF2, 0.49 (43%) in r²SCAN+rVV10, 0.33 (29%) in optB88-vdW and 0.29 (25%) in RPBE. In rev-vdW-DF2, all of them were too strong. RPBE's error is mostly that of NH₃ and two alkanes, which it binds too weakly or not at all. In rev-vdW-DF2, 7 differences between them of over 0.2 eV (0.61 on average) were 25% off, and 100% had the right sign. So rev-vdW-DF2 missed our pass mark (0.2 eV and 25%, with differences under 50% off and 85% right in sign). Trends between faces are barely tested. No measured case had a halogen, a precursor or a large ligand, or was on Mo or a compound.", "That check is of clean faces. Among spectators only two values were checked, water's binding among O on Ru and CO's barrier to burning among O on Rh (with 0.44 of a layer, against the measured 0.5), and the mean absolute error was 0.18 eV (20% of the mean size) in rev-vdW-DF2, 0.33 (37%) in r²SCAN+rVV10, 0.18 (21%) in optB88-vdW and 0.27 (30%) in RPBE. These are too few for a pass.", "A lower arrangement may exist. A fragment that is no step's reactant has seldom had such a start.", "Of 161 random states and tops on covered faces, a search twice as long from another seed found one lower by over 0.1 eV for 29 (18%), by 1.12 eV at most, and only a higher one for 25. It found one for 1 of the 2 that had none.", "In 14 random cases with no spin in the narrower cells, VASP's r²SCAN+rVV10 gave the saddles' heights over their two ends within 0.008 eV of this program's on average (1.0% of their mean size), and 0.04 eV at worst."], "search": "The learned potential PET-MAD relaxed 73 starts, and then 32 changes to the lowest. Some were set aside, as a spectator broke up (15 starts); it broke up (4 starts); two spectators came within bonding distance (1 start). Another learned potential relaxed the lowest again. DFT relaxed 4 of the proposed structures.", "reaction": "2 CH4(g) + H2O(g) → CH2CH2OH* + 2.5 H2(g)", "its_energy_eV": {"covered": {"rev-vdW-DF2": 1.71, "r²SCAN+rVV10": 1.71, "optB88-vdW": 1.73, "RPBE": 3.63, "range": "1.92 eV, 87% of their mean size (0.02 eV without RPBE)", "signs": "agree"}, "clean": {"rev-vdW-DF2": 0.9, "r²SCAN+rVV10": 0.91, "optB88-vdW": 0.89, "RPBE": 2.19}}, "rise_from_the_clean_face_eV": {"rev-vdW-DF2": 0.82, "r²SCAN+rVV10": 0.8, "optB88-vdW": 0.84, "RPBE": 1.44, "range": "0.64 eV, 66% of their mean size (0.04 eV without RPBE)", "signs": "agree"}, "in_rev-vdW-DF2": {"bonded": "C to 2 Mo; O to 1 Mo", "bonded_on_the_clean_face": "C to 2 Mo; H to 1 Mo; O to 2 Mo", "bonds_to_the_slab_Å": {"C1–Mo(s)": [2.3, 2.56], "O7–Mo(s)": [2.31]}, "own_bonds_Å": {"C1–H2": 1.11, "C1–H3": 1.13, "C1–C4": 1.51, "C4–H5": 1.11, "C4–H6": 1.12, "C4–O7": 1.46, "O7–H8": 0.99}, "bader_charge_e": -0.56, "bader_charges_e": {"C1": -0.35, "H2": -0.01, "H3": -0.04, "C4": 0.41, "H5": 0.01, "H6": -0.03, "O7": -1.08, "H8": 0.53}, "work_function_eV": {"the_layer_alone": 3.34, "with_it": 3.31}, "wavenumbers_cm-1": "126 156 178 250 278 336 394 438 566 849 922 989 1092 1111 1205 1224 1327 1344 1469 2653 2685 2868 2884 3371", "to_the_nearest_spectators_Å": ["H2–H(l) 1.85", "H6–H(l) 2.09", "O7–H(l) 2.40"], "structure_Å": "C1 0.00 0.00 1.86; H2 -0.53 -0.73 2.51; H3 -0.57 0.96 2.04; C4 1.37 0.27 2.44; H5 1.37 0.39 3.54; H6 1.81 1.21 2.02; O7 2.29 -0.83 2.15; H8 3.21 -0.50 2.30; Mo(s) -0.07 -1.16 -0.12; Mo(s) -0.98 1.31 -0.10; Mo(s) 2.66 -1.21 -0.10; H(l) -2.36 -0.46 2.47; H(l) 2.69 2.48 3.43; H(l) 1.24 -2.94 2.62"}, "notes": ["Some of the clean face's values are from a cell of another width."], "run_times": ["a search for a fragment's layers with the learned potential PET-MAD (244 atoms): 8,285 s on 16 vCPUs (AMD EPYC).", "anneals by molecular dynamics, and relaxations with a learned potential, and not DFT (164 atoms): 132 s on one shared H100.", "relaxations with a learned potential, and not DFT, 2 runs (164 to 172 atoms): 2 to 3 s each on one shared H100.", "rev-vdW-DF2 relaxation of a slab in our DFT code, 8 runs (164 to 172 atoms): 325 to 1,252 s each on 16 vCPUs (AMD EPYC, Intel Xeon).", "a run of our DFT code that needed more memory, 3 runs (164 to 172 atoms): 327 to 1,118 s each on 16 vCPUs (AMD EPYC, Intel Xeon).", "rev-vdW-DF2 single point on a slab in our DFT code, with a search for lower electronic states, 3 runs (164 to 172 atoms): 299 to 403 s each on 32 vCPUs (AMD EPYC, Intel Xeon).", "a search for a fragment's poses with the learned potential PET-MAD (108 atoms): 536 s on 16 vCPUs (AMD EPYC).", "a search for a fragment's poses among spectators with the learned potential PET-MAD (172 atoms): 1,361 s on 16 vCPUs (AMD EPYC).", "rev-vdW-DF2 single point on a slab in our DFT code, with a search for lower electronic states, 2 runs (164 atoms): 218 to 1,869 s each on 16 vCPUs (Intel Xeon).", "r²SCAN+rVV10 single point on a slab in our DFT code, with a search for lower electronic states, 2 runs (164 to 172 atoms): 386 to 633 s each on 16 vCPUs (AMD EPYC, Intel Xeon).", "optB88-vdW single point on a slab in our DFT code, with a search for lower electronic states, 2 runs (164 to 172 atoms): 138 to 172 s each on 16 vCPUs (AMD EPYC).", "RPBE single point on a slab in our DFT code, with a search for lower electronic states, 2 runs (164 to 172 atoms): 224 to 348 s each on 16 vCPUs (Intel Xeon).", "rev-vdW-DF2 force constants of an adsorbate by finite differences in our DFT code, 2 runs (172 atoms): 923 to 1,107 s each on 16 vCPUs (AMD EPYC)."]}